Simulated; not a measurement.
{"film": "amorphous GeSe₂", "gas": "HCl", "bond": "Se–Se", "reaction": "Se–Se + HCl → Se–Cl + H–Se", "method": "Plane-wave PAW DFT in VASP 6.6.1, at Γ, in fixed periodic cells with one molecule and no spin. The learned potential PET-MAD, with D3(BJ), proposed paths from each bond's roomiest sides, chose the bonds that DFT repeats, and chose the optimiser's steps. r²SCAN+rVV10 converged every minimum and saddle on its own forces at 400 eV, and relaxed down both sides of each saddle. Vibrations, and the energies that an outcome or a doubt quotes, are also at those settings. The other energies are single points at those structures, at 600 eV and with harder PAW datasets for most non-metals, in r²SCAN+rVV10, r²SCAN, rev-vdW-DF2 and PBE0-D3(BJ), of which the last three may prefer other structures. The top and the products were also tried as a triplet and with opposed spins, in r²SCAN+rVV10.", "cells": "The film is modelled by 6 periodic cells, with no surface, which were chosen from 10 for a low energy and a wide gap. First a learned NEP potential quenched them from the melt at a median of about 0.5 K/ps under 0.3 GPa, and the learned PET-MAD-S 1.6 annealed those. r²SCAN, in an earlier build of our DFT code, then aged each by keeping whichever of over 100 local disturbances lowered it, and r²SCAN+rVV10 relaxed it to zero stress. This record uses 5 of them, with their atoms relaxed again in VASP.", "atoms_in_a_cell": {"Ge": 34, "Se": 68}, "check_against_measurements": "These reactions missed our check against the literature, which is thin, and covers only H₂O and H₂ at Si–O, Ge–O, Si–Si and Si–N. With zero-point energies, r²SCAN+rVV10's lowest energies of reaction were 0.5 to 1.6 eV under four measured enthalpies, in silica, a sodium silicate and amorphous silicon, with one sign right. That mean error of 1.1 eV, or 530% of their size, misses both our first mark of 35% and the looser 0.3 eV that replaced it. Looking afterwards, we found each measured value between our lowest and typical ones, so these quickly made cells' most strained bonds are probably weaker than those that such measurements see. Only two of three measured orders were right, as H₂ came out harder to free from silicon than from its nitride. Two barriers met their mark of 25% on average, which says little: H₂'s release from silicon was 36% too high, and SiO₂'s typical barrier for H₂O matched a value that a model only extrapolates from the growth of cracks.", "known_errors": "In 14 such reactions of small molecules, all four functionals put the top too low against CCSD(T), by 0.16 to 0.23 eV on average (12 to 18%). So their agreement doesn't bound the error, and a rate may be 10³ to 10⁴ times too high at 25 °C, though tunnelling would raise the true one. Their energies of reaction were 0.03 to 0.05 eV off (4 to 8%). At 26 bonds in films, none of them a sulphide or selenide, our second DFT code agreed in r²SCAN+rVV10 to about 0.01 eV (1 to 2%). So did a 2×2×2 mesh, but for In₂O₃ and silicon's Si–Si, where it was 0.05 to 0.08 eV higher (3 to 13%). The search can miss the molecule's lowest pose near a bond, which leaves a barrier too low. The rest is by the learned potential. In a cell twice as wide, tops moved by 0.05 eV on average (3%) and products by 0.08 eV (13%), mostly down. The choice of random bonds leaves a typical value unsure by about 0.2 eV (11% of a top, and 27% of an energy of reaction), and a lowest value depends on these cells' few most strained bonds. In eight cases of silicon's compounds with no metal, a search with twice the effort moved no lowest or median top or energy of reaction by over 0.07 eV (7% of their mean size).", "definitions": "The molecule H–Y splits across one of the film's bonds M–X, to give M–Y and X–H. Here M is Se, X is Se, and Y is the molecule's Cl. Energies over the free gas include the strain of making room in a cell of fixed volume, which a surface would spare, and which can outweigh the bonds' own energies in a dense film or for a large molecule. The molecule reacts alone, inside the film. A second molecule, a surface, a charge or a radical can lower the barrier greatly. Other reactions, as where H goes to an atom that isn't bonded to M, weren't searched, and may be easier or end lower. These products too may lie lower once they have moved further apart. The top is the path's highest saddle, and the barrier counts from the lowest minimum found before it, which is usually the intact molecule near the bond or bound to M. Its way through the film to that minimum isn't included, and may be the slower step. The potential also proposed other forms of the molecule and of the products near the path's two ends, and the ways between those and the path weren't followed. The energy of reaction is that of the products' lowest form found. Where the film relaxed lower once the gas was taken away, energies count from that. Rates are for one bond, by harmonic transition-state theory, with no tunnelling or back reaction. Only the molecule, M, X and X's own H vibrate, none more softly than 60 cm⁻¹. A prefactor goes with the barrier as given, and so holds the zero-point term. The rate at 1 bar is the rate once there times the chance that a molecule is there, in equilibrium with an ideal gas, and free energies have each gas at 1 bar. The film needn't last at these temperatures.", "search": "The cells have 32 such bonds, counting each from both ends. The potential searched 30 at random, and 2 more whose tops or products were their cell's lowest in a quicker look at the rest. At the random ones it found products that didn't last at 17, a saddle at 10, other bonds reacting too or instead at 2 and the molecule splitting at another bond first at 1. Those counts aren't DFT's.", "summary_eV": {"the lowest top over the free gas": {"r²SCAN+rVV10": 0.97, "r²SCAN": 1.22, "rev-vdW-DF2": 0.85, "PBE0-D3(BJ)": 1.09, "note": "M and X stay bonded."}, "the barrier at the bond with the lowest top": {"r²SCAN+rVV10": 1.4, "r²SCAN": 1.41, "rev-vdW-DF2": 1.29, "PBE0-D3(BJ)": 1.55, "note": "M and X stay bonded."}, "the lowest energy of reaction": {"r²SCAN+rVV10": 0.16, "r²SCAN": 0.41, "rev-vdW-DF2": 0.11, "PBE0-D3(BJ)": 0.17, "note": "M and X stay bonded."}, "a typical top over the free gas": {"r²SCAN+rVV10": 1.4, "r²SCAN": 1.66, "rev-vdW-DF2": 1.19, "PBE0-D3(BJ)": 1.56, "note": "It's over 3 bonds. The potential found a path of this reaction's own at only 10 of 30 random bonds. M and X stay bonded at 1 of them. A doubt at one of them: At the top, the gap nearly closes, so a single determinant may be unreliable."}, "a typical barrier": {"r²SCAN+rVV10": 1.79, "r²SCAN": 1.81, "rev-vdW-DF2": 1.59, "PBE0-D3(BJ)": 1.99, "note": "It's over 3 bonds. The potential found a path of this reaction's own at only 10 of 30 random bonds. M and X stay bonded at 1 of them. A doubt at one of them: At the top, the gap nearly closes, so a single determinant may be unreliable."}, "a typical energy of reaction": {"r²SCAN+rVV10": 0.56, "r²SCAN": 0.82, "rev-vdW-DF2": 0.53, "PBE0-D3(BJ)": 0.52, "note": "It's over 3 bonds. The potential found a path of this reaction's own at only 10 of 30 random bonds. M and X stay bonded at 1 of them."}}, "methods_agree_on": {"the sign of the lowest energy of reaction": true, "the sign of a typical energy of reaction": true, "the order of the bonds' tops": true, "the order of their energies of reaction": true}, "bonds": [{"cell": 1, "atoms_M_and_X": [42, 64], "chosen_for": "a low top and low products", "outcome": "The path has 2 saddles. M and X stay bonded in the products.", "over_the_free_gas_and_the_bare_film_eV": {"before the top": {"r²SCAN+rVV10": -0.43, "r²SCAN": -0.18, "rev-vdW-DF2": -0.44, "PBE0-D3(BJ)": -0.46}, "top": {"r²SCAN+rVV10": 0.97, "r²SCAN": 1.22, "rev-vdW-DF2": 0.85, "PBE0-D3(BJ)": 1.09}, "products": {"r²SCAN+rVV10": 0.16, "r²SCAN": 0.41, "rev-vdW-DF2": 0.11, "PBE0-D3(BJ)": 0.17}}, "barrier_eV": {"r²SCAN+rVV10": 1.4, "r²SCAN": 1.41, "rev-vdW-DF2": 1.29, "PBE0-D3(BJ)": 1.55}, "r²SCAN+rVV10": {"zero-point_energies_to_add_eV": {"before the top": 0.04, "top": -0.02, "products": 0.04}, "top's_imaginary_wavenumber_with_the_rest_of_the_film_held_per_cm": 733, "each_step's_start,_saddle_and_end_over_the_path's_start,_at_the_search's_settings,_eV": [[0.0, 1.15, 0.76], [0.76, 1.41, 0.6]], "film_relaxed_lower_by_eV": 0.18, "bare_film": {"M's_neighbours_Å": "Se 2.34, Ge 2.42", "X's_neighbours_Å": "Se 2.34, Ge 2.41", "angles_at_X_from_M_degrees": [101], "distances_Å": {"M–X": 2.34}, "Bader_charges": {"M": -0.24, "X": -0.21}, "gap_at_Γ_eV": {"r²SCAN+rVV10": 1.25, "PBE0-D3(BJ)": 2.58}}, "before the top": {"distances_Å": {"M–X": 2.35, "M–Y": 3.67, "Y–H": 1.32, "X–H": 5.24}, "Bader_charges": {"M": -0.21, "X": -0.21, "Y": -0.4, "H": 0.32}, "Y's_neighbours_Å": "H 1.32", "gap_at_Γ_eV": {"r²SCAN+rVV10": 1.35, "PBE0-D3(BJ)": 2.58}}, "top": {"distances_Å": {"M–X": 2.88, "M–Y": 2.32, "Y–H": 3.55, "X–H": 2.01}, "Bader_charges": {"M": 0.2, "X": -0.42, "Y": -0.42, "H": 0.04}, "other_bonds_changed": {"made": {"Se(M)–H(H)": 1}}, "gap_at_Γ_eV": {"r²SCAN+rVV10": 1.33, "PBE0-D3(BJ)": 2.59}}, "products": {"distances_Å": {"M–X": 2.83, "M–Y": 2.3, "Y–H": 5.36, "X–H": 1.48}, "Bader_charges": {"M": 0.01, "X": -0.12, "Y": -0.44, "H": -0.02}, "Y's_neighbours_Å": "Se 2.30", "gap_at_Γ_eV": {"r²SCAN+rVV10": 1.22, "PBE0-D3(BJ)": 2.58}}, "atoms_about_M_at_the_top_Å": "Se(M) 0.00 0.00 0.00; H(H) 0.27 0.74 1.37; Cl(Y) -1.54 -1.66 -0.52; Ge -1.73 1.66 -0.67; Se(X) 1.76 2.05 1.00; Ge 1.20 2.45 3.25", "rates": {"25 °C": {"log10_prefactor_per_s": 13.5, "log10_rate_once_there_per_s": -10.1, "log10_rate_at_1_bar_per_s": -10.4, "its_range_over_the_methods": [-14.4, -8.5], "free_energy_of_reaction_eV": 0.61}, "400 °C": {"log10_prefactor_per_s": 13.1, "log10_rate_once_there_per_s": 2.7, "log10_rate_at_1_bar_per_s": -1.1, "its_range_over_the_methods": [-3.0, -0.2], "free_energy_of_reaction_eV": 1.13}, "900 °C": {"log10_prefactor_per_s": 13.0, "log10_rate_once_there_per_s": 7.0, "log10_rate_at_1_bar_per_s": 2.2, "its_range_over_the_methods": [1.1, 2.7], "free_energy_of_reaction_eV": 1.78}}}}, {"cell": 1, "atoms_M_and_X": [61, 73], "chosen_for": "being typical", "outcome": "The path has 2 saddles. M and X stay bonded in the products.", "over_the_free_gas_and_the_bare_film_eV": {"before the top": {"r²SCAN+rVV10": -0.25, "r²SCAN": 0.01, "rev-vdW-DF2": -0.25, "PBE0-D3(BJ)": -0.29}, "top": {"r²SCAN+rVV10": 1.32, "r²SCAN": 1.6, "rev-vdW-DF2": 1.13, "PBE0-D3(BJ)": 1.44}, "products": {"r²SCAN+rVV10": 0.43, "r²SCAN": 0.7, "rev-vdW-DF2": 0.34, "PBE0-D3(BJ)": 0.44}}, "barrier_eV": {"r²SCAN+rVV10": 1.57, "r²SCAN": 1.59, "rev-vdW-DF2": 1.38, "PBE0-D3(BJ)": 1.73}, "r²SCAN+rVV10": {"zero-point_energies_to_add_eV": {"before the top": 0.04, "top": -0.02, "products": 0.04}, "top's_imaginary_wavenumber_with_the_rest_of_the_film_held_per_cm": 773, "each_step's_start,_saddle_and_end_over_the_path's_start,_at_the_search's_settings,_eV": [[0.0, 1.36, 0.87], [0.86, 1.57, 0.72]], "bare_film": {"M's_neighbours_Å": "Se 2.35, Ge 2.38", "X's_neighbours_Å": "Se 2.35, Ge 2.39", "angles_at_X_from_M_degrees": [96], "distances_Å": {"M–X": 2.35}, "Bader_charges": {"M": -0.24, "X": -0.18}, "gap_at_Γ_eV": {"r²SCAN+rVV10": 1.29, "PBE0-D3(BJ)": 2.59}}, "before the top": {"distances_Å": {"M–X": 2.34, "M–Y": 4.23, "Y–H": 1.32, "X–H": 7.4}, "Bader_charges": {"M": -0.23, "X": -0.19, "Y": -0.39, "H": 0.3}, "Y's_neighbours_Å": "H 1.32", "gap_at_Γ_eV": {"r²SCAN+rVV10": 1.36, "PBE0-D3(BJ)": 2.6}}, "top": {"distances_Å": {"M–X": 2.73, "M–Y": 2.4, "Y–H": 3.71, "X–H": 1.95}, "Bader_charges": {"M": 0.15, "X": -0.33, "Y": -0.48, "H": 0.06}, "other_bonds_changed": {"made": {"Se(M)–H(H)": 1}}, "gap_at_Γ_eV": {"r²SCAN+rVV10": 1.21, "PBE0-D3(BJ)": 2.56}}, "products": {"distances_Å": {"M–X": 2.78, "M–Y": 2.34, "Y–H": 5.57, "X–H": 1.49}, "Bader_charges": {"M": 0.0, "X": -0.08, "Y": -0.46, "H": -0.03}, "Y's_neighbours_Å": "Se 2.34", "gap_at_Γ_eV": {"r²SCAN+rVV10": 1.21, "PBE0-D3(BJ)": 2.56}}, "atoms_about_M_at_the_top_Å": "Se(M) 0.00 0.00 0.00; H(H) 0.11 -0.89 1.32; Cl(Y) 1.43 1.57 -1.12; Ge 0.79 -1.73 -1.60; Se(X) -1.61 -1.82 1.25; Ge -3.40 -0.32 0.93; Se 0.26 0.99 3.59; Se 2.76 -1.73 2.41", "rates": {"25 °C": {"log10_prefactor_per_s": 13.7, "log10_rate_once_there_per_s": -12.8, "log10_rate_at_1_bar_per_s": -16.1, "its_range_over_the_methods": [-20.8, -12.9], "free_energy_of_reaction_eV": 0.9}, "400 °C": {"log10_prefactor_per_s": 13.2, "log10_rate_once_there_per_s": 1.5, "log10_rate_at_1_bar_per_s": -3.8, "its_range_over_the_methods": [-5.8, -2.3], "free_energy_of_reaction_eV": 1.43}, "900 °C": {"log10_prefactor_per_s": 13.1, "log10_rate_once_there_per_s": 6.4, "log10_rate_at_1_bar_per_s": 0.6, "its_range_over_the_methods": [-0.6, 1.4], "free_energy_of_reaction_eV": 2.11}}}}, {"cell": 2, "atoms_M_and_X": [66, 79], "chosen_for": "being typical", "outcome": "The path has one saddle.", "over_the_free_gas_and_the_bare_film_eV": {"before the top": {"r²SCAN+rVV10": -0.47, "r²SCAN": -0.23, "rev-vdW-DF2": -0.48, "PBE0-D3(BJ)": -0.49}, "top": {"r²SCAN+rVV10": 1.65, "r²SCAN": 1.92, "rev-vdW-DF2": 1.37, "PBE0-D3(BJ)": 1.9}, "products": {"r²SCAN+rVV10": 0.65, "r²SCAN": 0.91, "rev-vdW-DF2": 0.68, "PBE0-D3(BJ)": 0.56}}, "barrier_eV": {"r²SCAN+rVV10": 2.12, "r²SCAN": 2.15, "rev-vdW-DF2": 1.86, "PBE0-D3(BJ)": 2.38}, "r²SCAN+rVV10": {"zero-point_energies_to_add_eV": {"before the top": 0.04, "top": -0.04, "products": 0.05}, "top's_imaginary_wavenumber_with_the_rest_of_the_film_held_per_cm": 177, "bare_film": {"M's_neighbours_Å": "Ge 2.37, Se 2.44", "X's_neighbours_Å": "Ge 2.38, Se 2.44", "angles_at_X_from_M_degrees": [93], "distances_Å": {"M–X": 2.44}, "Bader_charges": {"M": -0.28, "X": -0.21}, "gap_at_Γ_eV": {"r²SCAN+rVV10": 1.28, "PBE0-D3(BJ)": 2.39}}, "before the top": {"distances_Å": {"M–X": 2.44, "M–Y": 4.98, "Y–H": 1.31, "X–H": 2.4}, "Bader_charges": {"M": -0.27, "X": -0.22, "Y": -0.38, "H": 0.32}, "Y's_neighbours_Å": "H 1.31", "gap_at_Γ_eV": {"r²SCAN+rVV10": 1.27, "PBE0-D3(BJ)": 2.38}}, "top": {"distances_Å": {"M–X": 3.44, "M–Y": 3.13, "Y–H": 1.58, "X–H": 1.7}, "Bader_charges": {"M": -0.12, "X": -0.43, "Y": -0.53, "H": 0.26}, "other_bonds_changed": {"made": {"Se(M)–Se": 1}}, "gap_at_Γ_eV": {"r²SCAN+rVV10": 0.25, "PBE0-D3(BJ)": 1.24}}, "products": {"distances_Å": {"M–X": 3.97, "M–Y": 2.27, "Y–H": 2.85, "X–H": 1.49}, "Bader_charges": {"M": 0.0, "X": -0.16, "Y": -0.41, "H": -0.04}, "Y's_neighbours_Å": "Se 2.27", "gap_at_Γ_eV": {"r²SCAN+rVV10": 1.28, "PBE0-D3(BJ)": 2.37}}, "atoms_about_M_at_the_top_Å": "Se(M) 0.00 0.00 0.00; Ge 1.87 0.97 -1.22; Se -2.05 0.03 -1.42; H(H) 2.15 -1.22 1.61; Cl(Y) 2.42 0.30 1.95; Se(X) 1.65 -2.78 1.17; Ge 0.14 -2.74 2.91", "rates": {"25 °C": {"log10_prefactor_per_s": 13.2, "log10_rate_once_there_per_s": -22.6, "log10_rate_at_1_bar_per_s": -22.7, "its_range_over_the_methods": [-27.1, -18.2], "free_energy_of_reaction_eV": 1.12}, "400 °C": {"log10_prefactor_per_s": 12.4, "log10_rate_once_there_per_s": -3.5, "log10_rate_at_1_bar_per_s": -6.8, "its_range_over_the_methods": [-8.9, -4.8], "free_energy_of_reaction_eV": 1.67}, "900 °C": {"log10_prefactor_per_s": 12.2, "log10_rate_once_there_per_s": 3.1, "log10_rate_at_1_bar_per_s": -1.5, "its_range_over_the_methods": [-2.6, -0.3], "free_energy_of_reaction_eV": 2.37}}}, "doubts": ["Some of these results are doubtful; see the notes after them."], "notes_on_the_results": {"doubts": ["At the top, the gap nearly closes, so a single determinant may be unreliable."]}}, {"cell": 3, "atoms_M_and_X": [59, 86], "chosen_for": "being typical", "outcome": "The path has one saddle. The barrier counts from another minimum of the molecule's, which lies 0.90 eV under the path's start. With the rest of the film held, the reacting atoms have no unstable vibration at the top, so their softest stands in for it, and any rate is rougher. The products' lowest form is 0.08 eV under the path's own end.", "over_the_free_gas_and_the_bare_film_eV": {"before the top": {"r²SCAN+rVV10": -0.45, "r²SCAN": -0.22, "rev-vdW-DF2": -0.47, "PBE0-D3(BJ)": -0.5}, "top": {"r²SCAN+rVV10": 1.23, "r²SCAN": 1.47, "rev-vdW-DF2": 1.08, "PBE0-D3(BJ)": 1.35}, "products": {"r²SCAN+rVV10": 0.6, "r²SCAN": 0.84, "rev-vdW-DF2": 0.57, "PBE0-D3(BJ)": 0.55}}, "barrier_eV": {"r²SCAN+rVV10": 1.68, "r²SCAN": 1.7, "rev-vdW-DF2": 1.55, "PBE0-D3(BJ)": 1.85}, "r²SCAN+rVV10": {"zero-point_energies_to_add_eV": {"before the top": 0.03, "top": -0.01, "products": 0.02}, "bare_film": {"M's_neighbours_Å": "Se 2.35, Ge 2.42", "X's_neighbours_Å": "Se 2.35, Ge 2.40", "angles_at_X_from_M_degrees": [99], "distances_Å": {"M–X": 2.35}, "Bader_charges": {"M": -0.25, "X": -0.2}, "gap_at_Γ_eV": {"r²SCAN+rVV10": 1.04, "PBE0-D3(BJ)": 2.25}}, "before the top": {"distances_Å": {"M–X": 2.35, "M–Y": 5.83, "Y–H": 1.32, "X–H": 6.69}, "Bader_charges": {"M": -0.25, "X": -0.2, "Y": -0.39, "H": 0.31}, "Y's_neighbours_Å": "H 1.32", "gap_at_Γ_eV": {"r²SCAN+rVV10": 1.04, "PBE0-D3(BJ)": 2.25}}, "top": {"distances_Å": {"M–X": 3.54, "M–Y": 3.18, "Y–H": 1.46, "X–H": 1.88}, "Bader_charges": {"M": -0.13, "X": -0.56, "Y": -0.51, "H": 0.3}, "other_bonds_changed": {"made": {"Se–Se(M)": 1}}, "gap_at_Γ_eV": {"r²SCAN+rVV10": 0.99, "PBE0-D3(BJ)": 2.2}}, "products": {"distances_Å": {"M–X": 3.87, "M–Y": 2.2, "Y–H": 4.28, "X–H": 1.56}, "Bader_charges": {"M": 0.01, "X": -0.28, "Y": -0.36, "H": 0.06}, "Y's_neighbours_Å": "Se 2.20", "gap_at_Γ_eV": {"r²SCAN+rVV10": 1.13, "PBE0-D3(BJ)": 2.35}}, "atoms_about_M_at_the_top_Å": "Se(M) 0.00 0.00 0.00; Ge 1.08 -1.91 0.65; Se 0.61 -1.55 -1.83; H(H) -1.63 0.51 2.43; Cl(Y) -2.70 0.82 1.48; Se(X) -0.12 0.32 3.52; Ge -0.29 2.61 3.60", "rates": {"25 °C": {"log10_prefactor_per_s": 12.6, "log10_rate_once_there_per_s": -15.7, "log10_rate_at_1_bar_per_s": -15.9, "its_range_over_the_methods": [-19.5, -13.6], "free_energy_of_reaction_eV": 1.04}, "400 °C": {"log10_prefactor_per_s": 12.1, "log10_rate_once_there_per_s": -0.5, "log10_rate_at_1_bar_per_s": -3.9, "its_range_over_the_methods": [-5.8, -2.9], "free_energy_of_reaction_eV": 1.59}, "900 °C": {"log10_prefactor_per_s": 12.0, "log10_rate_once_there_per_s": 4.8, "log10_rate_at_1_bar_per_s": 0.1, "its_range_over_the_methods": [-1.0, 0.7], "free_energy_of_reaction_eV": 2.29}}}}, {"cell": 4, "atoms_M_and_X": [67, 96], "chosen_for": "a low top", "outcome": "The path has 2 saddles. With the rest of the film held, the reacting atoms have no unstable vibration at the top, so their softest stands in for it, and any rate is rougher.", "over_the_free_gas_and_the_bare_film_eV": {"before the top": {"r²SCAN+rVV10": 0.14, "r²SCAN": 0.41, "rev-vdW-DF2": 0.14, "PBE0-D3(BJ)": 0.07}, "top": {"r²SCAN+rVV10": 1.33, "r²SCAN": 1.63, "rev-vdW-DF2": 1.14, "PBE0-D3(BJ)": 1.41}, "products": {"r²SCAN+rVV10": 0.73, "r²SCAN": 0.99, "rev-vdW-DF2": 0.72, "PBE0-D3(BJ)": 0.71}}, "barrier_eV": {"r²SCAN+rVV10": 1.2, "r²SCAN": 1.22, "rev-vdW-DF2": 0.99, "PBE0-D3(BJ)": 1.34}, "r²SCAN+rVV10": {"zero-point_energies_to_add_eV": {"before the top": 0.04, "top": 0.03, "products": 0.05}, "each_step's_start,_saddle_and_end_over_the_path's_start,_at_the_search's_settings,_eV": [[0.0, 0.88, 0.75], [0.75, 1.2, 0.6]], "bare_film": {"M's_neighbours_Å": "Ge 2.39, Se 2.40", "X's_neighbours_Å": "Ge 2.36, Se 2.40", "angles_at_X_from_M_degrees": [94], "distances_Å": {"M–X": 2.4}, "Bader_charges": {"M": -0.17, "X": -0.29}, "gap_at_Γ_eV": {"r²SCAN+rVV10": 1.17, "PBE0-D3(BJ)": 2.36}}, "before the top": {"distances_Å": {"M–X": 2.38, "M–Y": 3.37, "Y–H": 1.34, "X–H": 3.24}, "Bader_charges": {"M": -0.18, "X": -0.26, "Y": -0.42, "H": 0.32}, "Y's_neighbours_Å": "H 1.34", "gap_at_Γ_eV": {"r²SCAN+rVV10": 1.15, "PBE0-D3(BJ)": 2.35}}, "top": {"distances_Å": {"M–X": 3.71, "M–Y": 2.77, "Y–H": 3.75, "X–H": 1.48}, "Bader_charges": {"M": -0.05, "X": -0.15, "Y": -0.56, "H": -0.03}, "gap_at_Γ_eV": {"r²SCAN+rVV10": 1.09, "PBE0-D3(BJ)": 2.27}}, "products": {"distances_Å": {"M–X": 5.13, "M–Y": 2.44, "Y–H": 4.45, "X–H": 1.48}, "Bader_charges": {"M": -0.04, "X": -0.1, "Y": -0.52, "H": -0.06}, "Y's_neighbours_Å": "Se 2.44", "gap_at_Γ_eV": {"r²SCAN+rVV10": 1.19, "PBE0-D3(BJ)": 2.38}}, "atoms_about_M_at_the_top_Å": "Se(M) 0.00 0.00 0.00; Se 1.67 1.68 -0.38; Ge 1.39 -1.97 0.06; Cl(Y) -2.51 0.52 1.04; Se(X) -1.82 -2.84 -1.55; Se -3.08 1.33 -1.68; Ge -1.75 -3.57 0.70; H(H) -3.19 -2.36 -1.27; Se -3.62 -2.42 1.64", "rates": {"25 °C": {"log10_prefactor_per_s": 12.7, "log10_rate_once_there_per_s": -7.5, "log10_rate_at_1_bar_per_s": -17.7, "its_range_over_the_methods": [-22.6, -14.3], "free_energy_of_reaction_eV": 1.2}, "400 °C": {"log10_prefactor_per_s": 12.8, "log10_rate_once_there_per_s": 3.9, "log10_rate_at_1_bar_per_s": -4.7, "its_range_over_the_methods": [-6.9, -3.3], "free_energy_of_reaction_eV": 1.73}, "900 °C": {"log10_prefactor_per_s": 12.9, "log10_rate_once_there_per_s": 7.7, "log10_rate_at_1_bar_per_s": -0.2, "its_range_over_the_methods": [-1.5, 0.6], "free_energy_of_reaction_eV": 2.41}}}}, {"cell": 5, "atoms_M_and_X": [86, 57], "chosen_for": "being typical", "no_result": "r²SCAN+rVV10 gave no result here. The products fell back."}], "run_times": ["r²SCAN+rVV10 relaxation of the film alone, in VASP, 5 runs (102 atoms): 829 to 2,407 s each on 16 vCPUs (AMD EPYC, Intel Xeon).", "a search for the reaction's paths with the learned potential PET-MAD and D3(BJ), 5 runs (104 atoms): 1,201 to 4,794 s each on 8 vCPUs (AMD EPYC).", "r²SCAN+rVV10 search for the saddle and its two sides, in VASP, with the learned potential PET-MAD choosing the steps, 6 runs (104 atoms): 8,850 to 19,461 s each on 16 vCPUs (AMD EPYC, Intel Xeon).", "r²SCAN+rVV10 relaxation of the products, in VASP, with the learned potential PET-MAD choosing the steps, 6 runs (104 atoms): 698 to 2,693 s each on 16 vCPUs (AMD EPYC, Intel Xeon).", "single points in r²SCAN+rVV10, then rev-vdW-DF2, then r²SCAN, then PBE0-D3(BJ), in VASP, 21 runs (2 to 104 atoms): 176 to 9,476 s each on 16 vCPUs (AMD EPYC, Intel Xeon).", "r²SCAN+rVV10 vibrations of the reacting atoms, by finite differences, in VASP, 20 runs (102 to 104 atoms): 2,041 to 8,038 s each on 16 vCPUs (AMD EPYC, Intel Xeon).", "r²SCAN+rVV10 single points with no spin, opposed spins and as a triplet, in VASP, 10 runs (104 atoms): 1,597 to 2,758 s each on 16 vCPUs (AMD EPYC, Intel Xeon).", "r²SCAN+rVV10 relaxation of the film once the gas is taken out, in VASP, with the learned potential PET-MAD choosing the steps, 5 runs (102 atoms): 1,185 to 2,090 s each on 16 vCPUs (AMD EPYC, Intel Xeon).", "r²SCAN+rVV10 single points with no spin, as a triplet and with opposed spins on the triplet's largest moments, in VASP (104 atoms): 3,919 s on 16 vCPUs (AMD EPYC).", "r²SCAN+rVV10 relaxation and vibrations of the free gas, in VASP (2 atoms): 303 s on 16 vCPUs (Intel Xeon)."]}